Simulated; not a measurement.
{"formula": "Rb3Ba2RhO6", "space_group": "C2/m", "property": "effective masses", "method": {"name": "r²SCAN without spin–orbit coupling or phonons, as the bare bands' conductivity masses, averaged over each edge's carriers at 300 K", "program": "The DFT code and BoltzTraP2 26.3.1"}, "notes": ["A carrier's mass is the harmonic mean over directions.", "The distance to the next band is the least at one k-point, among the states within 0.1 eV of the edge.", "The masses are averaged over magnetic domains.", "A density-of-states mass is that of one band with both spins which would hold as many carriers.", "The moments are held in their order, which a real crystal may have lost at 300 K. Another order, even of nearly the same energy, can halve or double a heavy mass.", "Coordinates of k are in the reciprocal axes of the conventional cell.", "The remaining notes are on the crystal's structure and ground state.", "r²SCAN can choose the wrong magnetic order, or give one to a crystal that really has none."], "caution": "Some of these results are doubtful; see the notes after them.", "structure": {"cell": {"a": 6.362, "b": 11.062, "c": 6.706, "beta": 108.56}, "sites": [["Rb", "2a", 0, 0, 0], ["Rb", "4g", 0, 0.3402, 0], ["Ba", "4h", 0, 0.1667, 0.5], ["Rh", "2d", 0, 0.5, 0.5], ["O", "4i", 0.2926, 0, 0.6841], ["O", "8j", 0.1898, 0.3707, 0.6816]], "relaxed_in": "r²SCAN", "starting_structure": "a calculated one from the Alexandria database"}, "values": {"electron_mass_mₑ": 3.6, "electron_masses_by_direction_mₑ": {"at 5° from [101]": 2.2, "along b": 3.9, "at 2° from [10−1]": 9.4}, "electron_density_of_states_mass_mₑ": 3.4, "effective_density_of_conduction_states_at_300_K_per_cm3": 1.6e+20, "conduction_bottom_at": "near k = (0.21, 0.86, −0.22)", "distance_to_the_next_conduction_band_of_its_spin_eV": 0.03, "distance_to_the_conduction_bottom_of_the_other_spin_eV": 1.58, "hole_mass_mₑ": 7.8, "hole_masses_by_direction_mₑ": {"at 8° from the normal to the bc plane": 5.3, "along b": 9.1, "at 8° from c": 11}, "hole_density_of_states_mass_mₑ": 6.9, "effective_density_of_valence_states_at_300_K_per_cm3": 4.6e+20, "valence_top_at": "near k = (0.27, 0.28, 0.25)", "distance_to_the_next_valence_band_of_its_spin_eV": 0.73, "distance_to_the_valence_top_of_the_other_spin_eV": 0.3}, "ground_state": {"method": "r²SCAN", "program": "dft", "energy_above_hull_meV_per_atom": 50, "magnetic_order": "ferromagnetic", "kind_of_order_is_decided_in_this_method": false}, "notes_on_the_results": {"notes": ["HSE06 puts the conduction bottom at zone-boundary point k = (0, 1, 0), so the electrons' masses may differ from these.", "The gap of these bands, 0.25 eV, is well under HSE06's, 1.50, but HSE06 can overstate the gaps of such compounds, so either may be the nearer.", "The real crystal may be a metal, without these band edges.", "The remaining notes are on the crystal's structure and ground state.", "The magnetic order is undecided, since the lowest states are too close to rank with confidence.", "The gap depends on the order: in r²SCAN and on the same k-points, another state, with opposed spins and no net moment, has a gap that is 0.16 eV wider.", "A distortion to a lower symmetry shifts atoms by up to 0.06 Å, which is averaged out in the structure that is given.", "Without a U, the gap in r²SCAN of a compound with moments on an open d shell can be several times too narrow.", "The ground state leaves out spin–orbit coupling, which is strong on Rh, and can change or remove the moments, and with them the order and any gap."], "on_the_method": {"known_error": "We have no test on magnets or on bands as narrow as its electrons' and holes', whose masses depend strongly on the functional, and whose real carriers often hop as small polarons."}}, "run_times": {"this_property": ["r²SCAN single point with band energies, 6 runs (12 atoms, 180 k-points, spin-polarised): from 22 s (bands at 2 k-points) to 63 s (bands at 320 k-points) on 16 vCPUs (Intel Xeon), summing to 4.3 min.", "BoltzTraP2, band interpolation and Boltzmann transport (12 atoms, 4 bands, 453 irreducible k-points): 7 s on 4 vCPUs (Intel Xeon).", "Together these used 70 vCPU-minutes."]}}